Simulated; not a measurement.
{"step": "AlI3* + CoCl2* → AlClI3* + CoCl*", "face": "CoAl(110)", "about": "Part of a network of reactions for the thermal atomic layer deposition of CoAl on itself. The slab was cut from the crystal at rev-vdW-DF2's lattice (a = 2.839 Å), and is 6.2 Å thick, with its lowest 50% of atoms held and Al and Co outermost. It's the face that NiAl and RhAl have lowest in rev-vdW-DF2, and its surface energy is 5% above that of CoAl's own lowest, (210), at the middle of the film's range of chemical potentials. In rev-vdW-DF2's tests of this slab with Cl, CO and an adatom, a finer k-mesh than the energies' moved an energy of adsorption by up to 0.02 eV (0.8%), a wider cell (where the site was the same) by 0.006 eV (0.3%), and more held layers by 0.04 eV (1.9%), where the percentages are of those energies' mean size. The clean slab has no moment in rev-vdW-DF2, but r²SCAN+rVV10 has a magnetic state that is 41 meV an atom lower, which isn't used.", "method": "Plane-wave PAW DFT in our DFT code. rev-vdW-DF2 made the structures and vibrations, from starts that learned potentials proposed, and r²SCAN+rVV10, optB88-vdW and RPBE are single points on those structures. optB88-vdW is close kin to rev-vdW-DF2, so their agreement shows little, and RPBE has no dispersion, so it binds large fragments too weakly. A star marks what is adsorbed. Each fragment is alone in its cell on a clean face, where a film that grows is crowded and rough. Energies are electronic, with no zero-point energy unless they say so. The slab is Al32Co32, with its lowest 32 atoms held, in a cell of 0.91 nm² by 22.5 Å, with a dipole correction. Its k-mesh is 2×2 shifted for structures and 3×3 shifted for energies, which are extrapolated from a Gaussian smearing of 0.2 eV. Each energy had a search for lower electronic states. rev-vdW-DF2's also tested for a magnet, and the other methods have spin only where it found one. Wavenumbers are with the slab held still, so by the reduced mass the stretch of a bond to one of its atoms is too low, by up to about half where that atom is much the lighter. Reactants and products are each at their lowest found, and apart, from runs that aren't among those timed here. For a metal complex that any cycle doses, a whole silane, H2, O2, O3 and N2O, that is only among the forms in which it lands from the gas. Atoms count as bonded within 1.22 times the sum of their covalent radii plus 0.1 Å, and hollows of different stacking aren't told apart.", "search": "The learned potential PET-MAD began 36 scans and 80 guesses with the bonds half made, and refined the lowest. Another learned potential climbed from 32 copies of the lowest tops. DFT tried 1 of the lowest paths, and a lower one may exist. Moves between sites and conformers are taken to be faster than the step. One calculator jumped between all these structures, which is the likely cause of any warning on its trajectory's energy.", "known_errors": ["Against 15 barriers of small molecules on Ru, Rh, Ir and NiAl, derived from measurements (three are those of functionals that match molecular beams, one of them RPBE), the mean absolute error was 0.41 eV (46% of the mean size) in rev-vdW-DF2, 0.50 (55%) in r²SCAN+rVV10, 0.35 (39%) in optB88-vdW and 0.16 (18%) in RPBE. On average rev-vdW-DF2 put the 7 from the gas 0.56 eV (77%) too low, the 5 splittings on the surface 0.29 eV (31%) too low and the 3 recombinations 0.28 eV (22%) too high. In rev-vdW-DF2, 29 differences between them of over 0.2 eV (0.87 on average) were 58% off, and 86% had the right sign. So rev-vdW-DF2 missed our pass mark (0.2 eV and 25%, with differences under 50% off and 85% right in sign). RPBE met it. Trends between faces are barely tested. No measured case had a halogen, a precursor or a large ligand, or was on Mo or a silicide.", "In all 26 whole reactions that were checked against tabulated enthalpies (of metal halides, carbonyls and RuO₄), all four methods put the way from the gaseous precursor to the film too far uphill, by a mean 1.6 to 1.9 eV a molecule (47% to 57% of the mean size). Their spread doesn't show this error, and how it's shared among the steps is unknown.", "A random 162 steps were searched again on PET-MAD alone, about three times as hard and from another seed. In rev-vdW-DF2 its top was over 0.1 eV lower (about 14% of a typical barrier) in 24, and that much higher in 11. Only 10 of the lower ones were converged saddles that lead to the products, and those were at most 0.5 eV lower.", "As a test of the program alone, VASP made r²SCAN+rVV10 single points on the same structures for 1099 steps of smaller fragments without spin. Its barriers differed from our DFT code's by a mean 0.004 eV (0.6% of their mean size), and by at most 0.03."], "outcome": "On the lowest proposed path DFT couldn't converge this step's saddle, so the barrier is only an estimate, which may be too high or too low. The top is no stationary point: DFT relaxed it with its reacting coordinates held where PET-MAD's path was highest, and with springs on any other bond within the adsorbate that was about to part. ", "reaction_energy_eV": {"rev-vdW-DF2": 0.51, "optB88-vdW": 0.36, "RPBE": 0.08, "signs": "agree"}, "in_rev-vdW-DF2": {"apart": {"AlI3*": "Al to 2 Al and 2 Co; I to 2 Al and 2 Co (×2)", "CoCl2*": "Co to 2 Al and 2 Co; Cl to 1 Co (×2)", "AlClI3*": "I to 1 Co (×2); I to 2 Al and 2 Co", "CoCl*": "Co to 2 Al and 2 Co"}, "at_the_top": {"bonds_to_the_slab_Å": {"Al1–Co(s)": [2.37], "Al1–Al(s)": [2.77, 2.92], "I2–Co(s)": [2.67], "I3–Co(s)": [2.65], "I3–Al(s)": [3.06, 3.17], "I4–Co(s)": [2.62, 2.62], "I4–Al(s)": [2.79], "Co5–Co(s)": [2.2], "Co5–Al(s)": [2.43], "Cl7–Co(s)": [2.36]}, "own_bonds_Å": {"Al1–I2": 2.84, "Al1–I3": 3.12, "Al1–I4": 3.13, "Al1–Cl6": 2.23, "Co5–Cl7": 2.2}, "bader_charge_e": -0.96, "bader_charges_e": {"Al1": 1.54, "I2": -0.47, "I3": -0.44, "I4": -0.39, "Co5": 0.14, "Cl6": -0.8, "Cl7": -0.54}, "work_function_eV": {"clean": 5.0, "with_it": 4.8}, "d_band_centre_of_the_bonded_atoms_when_clean_eV": -0.72, "moment_of_the_cell_μB": 2.55, "largest_move_of_a_slab_atom_Å": 0.21, "wavenumbers_cm-1": "77i 52i 17 35 38 53 57 59 73 82 88 104 112 118 134 156 164 196 245 290 393", "structure_Å": "Al1 0.00 0.00 2.02; I2 0.58 2.73 2.58; I3 -2.88 -1.13 2.41; I4 3.12 -0.27 2.03; Co5 0.10 -4.15 1.74; Cl6 0.39 -1.74 3.37; Cl7 -0.68 -6.11 2.36; Al(s) 1.76 0.70 -0.20; Al(s) 0.22 -1.71 -0.14; Co(s) -0.63 0.61 -0.18; Co(s) 0.98 2.99 -0.05; Al(s) -3.12 0.69 -0.03; Al(s) -4.70 -1.67 -0.13; Co(s) -2.27 -1.63 -0.12; Co(s) 4.23 0.63 -0.17; Co(s) 2.71 -1.63 -0.17; Al(s) -1.50 -3.91 -0.07; Co(s) 1.05 -3.99 -0.23; Co(s) -0.61 -6.25 0.01"}}, "doubts": ["Some of these results are doubtful; see the notes after them."], "notes_on_the_results": {"doubts": ["CoCl2* has a moment, but r²SCAN+rVV10 would make the whole slab a magnet. So that method ran without spin, and its energy includes rev-vdW-DF2's change with spin, of -0.02 eV.", "CoCl* has a moment, but r²SCAN+rVV10 would make the whole slab a magnet. So that method ran without spin, and its energy includes rev-vdW-DF2's change with spin, of -0.49 eV.", "CoCl* had the program's warning on its electronic state: lower energy magnetic state.", "The top has a moment, but r²SCAN+rVV10 would make the whole slab a magnet. So that method ran without spin, and its energy includes rev-vdW-DF2's change with spin, of -0.57 eV."]}, "run_times": ["a search for a fragment's poses with the learned potential PET-MAD (68 atoms): 641 s on 16 vCPUs (AMD EPYC).", "a search for a step's saddles with the learned potential PET-MAD (71 atoms): 2,759 s on 16 vCPUs (AMD EPYC).", "rev-vdW-DF2 search for a saddle and its ends in our DFT code, with the learned potential PET-MAD choosing the steps (71 atoms): 977 s on 16 vCPUs (AMD EPYC).", "rev-vdW-DF2 relaxation of a slab in our DFT code (64 atoms): 17 s on 16 vCPUs (AMD EPYC).", "rev-vdW-DF2 single point on a slab in our DFT code, with a search for lower electronic states, 4 runs (64 to 71 atoms): 11 to 841 s each on 16 vCPUs (AMD EPYC, Intel Xeon).", "r²SCAN+rVV10 single point on a slab in our DFT code, with a search for lower electronic states, 2 runs (64 to 71 atoms): 62 to 130 s each on 16 vCPUs (AMD EPYC, Intel Xeon).", "optB88-vdW single point on a slab in our DFT code, with a search for lower electronic states, 2 runs (64 to 71 atoms): 23 to 456 s each on 16 vCPUs (AMD EPYC).", "RPBE single point on a slab in our DFT code, with a search for lower electronic states, 2 runs (64 to 71 atoms): 15 to 449 s each on 16 vCPUs (AMD EPYC).", "searches for saddles and their ends with a learned potential, and not DFT (71 atoms): 12 s on one shared H100.", "rev-vdW-DF2 force constants of an adsorbate by finite differences in our DFT code, 2 runs (71 atoms): 269 to 1,212 s each on 16 vCPUs (AMD EPYC, Intel Xeon)."]}